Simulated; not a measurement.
{"formula": "Sc2HfZn6", "space_group": "P6/mmm", "property": "relaxed structure and formation energy", "method": {"name": "r²SCAN", "program": "dft", "known_error": "On alloys and other crystals with few anions or none in our tests, it missed measured formation enthalpies by 0.05 eV per atom and volumes by 1.5% on average. Its competing phases and elements may have used any of our builds. Put on one zero, their energies agreed within 0.13 meV per atom in nine of ten, but about one magnetic run in fifty ended in another state."}, "notes": ["A learned potential took the relaxation's first steps, and DFT finished it. No distortion of lower symmetry was looked for, except any that an order of spins or orbitals brings, so the crystal may be unstable against one.", "The values with spin–orbit coupling rest on a further run, with no atom moved and the spins started along c. All the others leave it out.", "The hull is built from a list of measured and predicted phases of these elements, in the same method. Most of those were relaxed by a learned potential and then loosely by DFT, which in a few left the potential's cell as it was.", "In our tests the cohesive energies of 22 transition metals missed by 0.4 eV per atom on average, and a compound carries its elements' errors in proportion.", "The states at the Fermi level are averaged over about 0.1 eV.", "The formation energy is relative to hcp Sc (ferromagnetic in r²SCAN, unlike the real metal; the moments lower that metal by about 40 meV per Sc atom), hcp Hf and hcp Zn.", "Our list of phases has no other structure of this formula, so none was compared."], "caution": "Some of these results are doubtful; see the notes after them.", "values": {"formation_energy_eV_per_atom": -0.361, "energy_above_hull_meV_per_atom": 6, "cohesive_energy_eV_per_atom": 2.94, "band_gap_eV": 0.0, "states_at_fermi_level_per_eV_per_atom": 0.54, "unenhanced_sommerfeld_coefficient_mJ_per_K2_per_mol_of_atoms": 1.28, "density_g_per_cm3": 7.23, "volume_Å3_per_atom": 16.85, "magnetic_order": "ferromagnetic", "kind_of_order_is_decided_in_this_method": true, "net_moment_μB_per_formula_unit": 0.78, "formation_energy_with_spin_orbit_eV_per_atom": -0.361, "band_gap_with_spin_orbit_eV": 0.0, "dimensions_of_bonding": 3, "is_polar": false, "nearest_neighbours_Å": {"Zn–Zn": 2.48, "Hf–Zn": 2.94, "Sc–Zn": 2.94}, "neighbours": {"Sc": "12 Zn at 2.94 Å and 2 Sc at 3.16 Å", "Hf": "12 Zn at 2.94 Å and 2 Hf at 3.16 Å", "Zn": "5 Zn (2 at 2.48, 1 at 2.49 and 2 at 3.16 Å), 2 Hf at 2.94 Å and 4 Sc at 2.94 Å"}, "lowest_mixture_of_other_formulas": [{"formula": "ScZn2", "space_group": "P6/mmm", "share_of_atoms": 0.667, "formation_energy_eV_per_atom": -0.407, "structure_is_by_analogy": true}, {"formula": "HfZn2", "space_group": "Fd-3m", "share_of_atoms": 0.333, "formation_energy_eV_per_atom": -0.288, "structure_is_from": "the Materials Project"}], "energy_above_that_mixture_meV_per_atom": 6}, "structure": {"cell": {"a": 7.447, "c": 3.158}, "sites": [["Sc", "2c", "1/3", "2/3", 0], ["Hf", "1a", 0, 0, 0], ["Zn", "6k", 0.3326, 0, 0.5]], "relaxed_in": "r²SCAN", "before_relaxation": {"source": "a calculated one from the Alexandria database", "space_group": "P6/mmm", "cell": {"a": 7.55, "c": 3.147}, "sites": [["Sc", "2c", "1/3", "2/3", 0], ["Hf", "1a", 0, 0, 0], ["Zn", "6k", 0.3325, 0, 0.5]]}}, "notes_on_the_results": {"notes": ["DFT often gives a metal weak moments that the real one lacks, so this one's may not be real.", "Its states at the Fermi level have no value with spin–orbit coupling, since the ground state and the further runs with it and without it don't all have the same net moment, which may or may not be the coupling's doing."]}, "run_times": {"relaxation_and_ground_state": ["The learned potential PET-MAD, first guess at the structure, which DFT may not use (9 atoms): 12 s on 4 vCPUs (Intel Xeon).", "r²SCAN single point, 9 runs: from 9 s (9 atoms, 63 k-points, spin-polarised) to 96 s (18 atoms, 150 k-points, spin-polarised, light settings) on 4 vCPUs (AMD EPYC), summing to 4.1 min.", "r²SCAN single point, 3 runs (spin-polarised, light settings): from 22 s (18 atoms, 198 k-points) to 46 s (36 atoms, 75 k-points) on 16 vCPUs (AMD EPYC), summing to 98 s.", "r²SCAN relaxation, 3 runs (9 atoms): from 10 s (784 k-points, 5 steps) to 19 s (784 k-points, spin-polarised, 4 steps) on 16 vCPUs (AMD EPYC), summing to 43 s.", "r²SCAN relaxation (9 atoms, 300 k-points, 4 steps): 18 s on 4 vCPUs (AMD EPYC).", "r²SCAN single point with band energies (9 atoms, 784 k-points, bands at 152 k-points, spin-polarised): 14 s on 16 vCPUs (AMD EPYC).", "r²SCAN single point with density of states (9 atoms, 144 k-points, 1,152-point k-mesh for the density of states, spin-polarised): 15 s on 16 vCPUs (AMD EPYC).", "r²SCAN+SOC single point with density of states (9 atoms, 144 k-points, 1,152-point k-mesh for the density of states): 30 s on 16 vCPUs (AMD EPYC).", "Together these used 72 vCPU-minutes."]}}